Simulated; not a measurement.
{"formula": "SnO2", "space_group": "Pa-3", "property": "point defect", "of": {"defect": "Al on Sn's site"}, "method": {"name": "HSE06 supercell at one k-point, with the atoms held where r²SCAN left them after a search in PBEsol, and corrected for its size", "program": "VASP 6.6.1, with our DFT code for the band gap and the permittivities, and pydefect 0.10.1 for the correction", "known_error": "Only two deep acceptors' levels were checked, which were 0.06 and 0.13 eV deeper than measured; it binds localised holes less deeply than our study in r²SCAN, by up to 2 eV in the widest gaps."}, "notes": ["VASP then ran HSE06 on six of the defect's structures and on the perfect cell, with the atoms held. Those are the states that were stable in r²SCAN or might become so, and the hybrid hasn't tested any other charge. The valence-band top is the perfect cell's highest level, moved by r²SCAN's step from its k-point to the true top, and the gap of 2.6 eV is HSE06's by our DFT code. These values leave out spin–orbit coupling, which hardly changes the ground state's gap.", "The remaining notes are on the crystal's structure and ground state.", "The gap of an oxide of Zn, Cd, In or tetravalent Sn in r²SCAN is often half the real one."], "caution": "Some of these results are doubtful; see the notes after them.", "structure": {"cell": {"a": 5.101}, "sites": [["Sn", "4a", 0, 0, 0], ["O", "8c", 0.3397, 0.3397, 0.3397]], "relaxed_in": "r²SCAN", "starting_structure": "a calculated one from the Materials Project"}, "values": {"stable_charges": null, "transition_levels": null}, "ground_state": {"method": "r²SCAN", "program": "our DFT code", "energy_above_hull_meV_per_atom": 99, "magnetic_order": "none"}, "notes_on_the_results": {"notes": ["Charges from +3 to −1 were calculated, in a supercell of 96 atoms whose images lie 10.2 Å apart. There, at one mean-value k-point, away from Γ, VASP relaxed 17 defect structures with PBEsol, and then, with r²SCAN, the best at each charge that the defect held. A relaxation stops, often at its first step in the second functional, once it is predicted to gain under 4 meV more in the first or 8 meV in the second, and that gain is counted. One that runs out of steps may have up to 50 meV left. The size correction (after Kumagai and Oba) uses a static permittivity of 21.", "Its levels in HSE06 aren't settled, since not every run finished soundly.", "Counting from the valence-band top, the study from r²SCAN's energies, in the same gap, has (+3/+2) at 0.36 eV; (+2/+1) at 0.91 eV; (+1/0) at 1.02 eV; (0/−1) at 1.02 eV. That study's energy at a charge of 0 isn't plain r²SCAN's, whose self-interaction tends to spread a carrier. The trapped hole's energy is taken from its orbital, as calculated in the same structure without that carrier. Not all of that study's levels are settled.", "These further numbers aren't settled. By HSE06's own states, at +2, +1, 0 and −1, (+2/+1) lies 0.69 eV above the valence-band top, the metastable (0/−1) lies 0.84 eV above the valence-band top and (+1/−1) lies 1.12 eV above the valence-band top.", "The remaining notes are on the crystal's structure and ground state.", "The crystal lies 99 meV per atom above another structure of this formula, one from the Materials Project in space group P4_2/mnm."]}, "run_times": {"this_property": ["Our DFT code, r²SCAN single point (12 atoms, 5×5×5 k-mesh): 7 s on 4 vCPUs (Intel Xeon).", "Our DFT code, HSE06 single point with band energies (12 atoms, 5×5×5 k-mesh, bands at 1 k-point): 22 s on 16 vCPUs (Intel Xeon).", "Our DFT code, r²SCAN single point with band energies (12 atoms, 128 k-points, bands at 4 k-points): 6 s on 4 vCPUs (Intel Xeon).", "Our DFT code, r²SCAN DFPT Γ-point phonons, permittivity and Born charges with their ground state (12 atoms, 108 k-points, further k-points of its own for the field's response): 27 s on 16 vCPUs (AMD EPYC).", "pydefect, finite-size charge corrections, 26 runs: 2 to 4 s each on 4 vCPUs, summing to 64 s.", "Its runs, timed or not, include those on the perfect crystal, and the semilocal search for the defect's structures."]}}